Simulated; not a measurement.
{"formula": "MgZnO2", "space_group": "Pmc2_1", "property": "a dopant's or impurity's charge states, levels and formation energy", "of": {"defect": "Mn on Mg's site"}, "series": ["Guests on Mg's site in MgZnO2 (Pmc2_1)", "Mn on Mg's site in different crystals"], "results": {"r²SCAN": {"method": {"name": "r²SCAN supercell at one k-point, searched from several starting structures in PBEsol, corrected for its size, and set against HSE06's band edges, with the energies of the states that are stable or nearly so from a larger supercell of 160 atoms", "program": "VASP 6.6.1 for the supercells and the alignment of the band edges, and our DFT code for the host's permittivities, gap in HSE06 and competing phases, with our own scripts for the search, the relaxations and the size correction", "known_error": "As it's run here, against 45 measured levels of 3d metals on a site (19 in Si or Ge), this method was 0.21 eV off on average, or 17% of the gap (101% at worst), and mostly too high, where guessing mid-gap is 24% off. Any that it didn't find in the gap (8) count as at its edge. That missed our pass mark, since it often mistook the change from one guest to another. As it's run here, 30 levels of 3d metals were 0.19 eV from measured ones on average, or 22% of their mean depth, and mostly too high. Any that it didn't find in the gap (1) count as at its edge. The tests of the method as it's run here weren't blind: the calculation, and our rules for which values count, were refined after results on those cases had been seen, though nothing was fitted to them. With earlier builds and no larger supercell, a blind test passed our mark on 28 levels of Ti to Cu, nearly all in tetrahedral semiconductors, whose depths were 0.18 eV from measured ones on average (21% of the mean depth), though both in gaps of over 3.5 eV were 0.8 eV too high. Formation energies were checked only for 8 interstitial 3d metals in Si, and were 0.43 eV (16%) from measured ones on average, and mostly too low.", "formation_energies": "They are VASP's, all lowered by 0.17 eV, which is our DFT code's difference from it on single points at a charge of +1, each with its own elements. That is because VASP's PAW files here are lighter. At a charge of +3 the shifted energy still lies about 0.22 eV above our DFT code's."}, "values": {"host_band_gap_in_HSE06_eV": 3.87, "stable_charges": [3, 2, 1, 0], "transition_levels": [{"charges": "+3/+2", "above_valence_band_eV": 0.26, "below_conduction_band_eV": 3.61}, {"charges": "+2/+1", "above_valence_band_eV": 1.02, "below_conduction_band_eV": 2.85}, {"charges": "+1/0", "above_valence_band_eV": 1.96, "below_conduction_band_eV": 1.91}], "formation_energy_with_fermi_level_at_valence_band_top_eV": {"+3": -3.37, "+2": -3.11, "+1": -2.09, "0": -0.13}, "formation_energy_with_fermi_level_in_mid_gap_eV": -0.16, "growth_for_these_energies": {"favours_the_defect": "most", "chemical_potentials_from_elements_at_0_K_eV": {"Mn": -0.68, "Mg": -2.66}, "in_equilibrium_with": ["the phases into which the crystal would decompose, in its place", "solid MnO from the Materials Project", "solid MgO from the Materials Project"]}, "unpaired_electrons": {"+3": 2, "+2": 3, "+1": 4, "0": 5}, "capture_of_a_carrier": {"charge_before": 0, "captures": "hole", "zero_phonon_line_eV": 1.96, "relaxation_energy_eV": null, "mean_phonon_energy_meV": null, "huang_rhys_factor": null, "classical_barrier_to_nonradiative_capture_eV": null, "emission_peak_if_radiative_eV": null, "emission_width_at_300_K_eV": null}}, "bader_charges": {"method": "Bader's partition of r²SCAN's density in our DFT code, on VASP's structures and spins, in units of e. They are usually much smaller than formal charges.", "by_the_cell's_charge": {"+3": {"guest": 1.99, "atom_that_it_replaces": 1.74, "nearest_neighbours": [{"element": "O", "count": 4, "mean_charge": -1.12, "in_the_perfect_crystal": -1.5}]}, "+2": {"guest": 1.89, "atom_that_it_replaces": 1.74, "nearest_neighbours": [{"element": "O", "count": 4, "mean_charge": -1.25, "in_the_perfect_crystal": -1.5}]}, "+1": {"guest": 1.72, "atom_that_it_replaces": 1.74, "nearest_neighbours": [{"element": "O", "count": 4, "mean_charge": -1.35, "in_the_perfect_crystal": -1.5}]}, "0": {"guest": 1.42, "atom_that_it_replaces": 1.74, "nearest_neighbours": [{"element": "O", "count": 4, "mean_charge": -1.43, "in_the_perfect_crystal": -1.5}]}}}, "second_code": {"method": "Our DFT code repeated the stable states in r²SCAN as single points on VASP's structures and spins, with its own PAW files and its own energies of the elements. It then searched each for a lower electronic state, with the spin free and the atoms held. The structures, the band edges, any change in a larger supercell and any hydrogen-like estimate are taken from the first calculation, so those aren't checked.", "levels_above_valence_band": {"(+3/+2)": {"VASP_eV": 0.26, "dft_eV": 0.37, "difference_as_percent_of_the_gap": 2.9}, "(+2/+1)": {"VASP_eV": 1.02, "dft_eV": 1.12, "difference_as_percent_of_the_gap": 2.8}, "(+1/0)": {"VASP_eV": 1.96, "dft_eV": 2.04, "difference_as_percent_of_the_gap": 2.1}}, "formation_energy_from_the_elements_in_mid_gap": {"VASP_eV": 2.0, "dft_eV": 1.83, "difference_as_percent": -8.7}, "search_by_charge": {"+3": "It found no state more than 0.05 eV lower.", "+2": "It found no state more than 0.05 eV lower.", "+1": "It found no state more than 0.05 eV lower.", "0": "It found no state more than 0.05 eV lower."}}}, "HSE06": {"method": {"name": "HSE06 supercell at one k-point, with the atoms relaxed from where r²SCAN left them after a search in PBEsol, and corrected for its size, with r²SCAN's changes of energy in a larger supercell of 160 atoms", "program": "Our DFT code, after the semilocal runs in VASP 6.6.1, with our own scripts for the search, the relaxations and the size correction", "known_error": "As it's run here, against 45 measured levels of 3d metals on a site (19 in Si or Ge), this method was 0.18 eV off on average, or 16% of the gap (101% at worst), where guessing mid-gap is 24% off. Any that it didn't find in the gap (7) count as at its edge. That missed our pass mark, since it often mistook the change from one guest to another. As it's run here, 30 levels of 3d metals were 0.18 eV from measured ones on average, or 21% of their mean depth. Any that it didn't find in the gap (5) count as at its edge. The tests of the method as it's run here weren't blind: the calculation, and our rules for which values count, were refined after results on those cases had been seen, though nothing was fitted to them."}, "values": {"host_band_gap_eV": 3.87, "stable_charges": [2, 1, 0], "transition_levels": [{"charges": "+2/+1", "above_valence_band_eV": 0.58, "below_conduction_band_eV": 3.28}, {"charges": "+1/0", "above_valence_band_eV": 1.67, "below_conduction_band_eV": 2.2}], "capture_of_a_carrier": {"charge_before": 1, "captures": "electron", "zero_phonon_line_eV": 2.2, "relaxation_energy_eV": 1.35, "mean_phonon_energy_meV": 73, "huang_rhys_factor": 18.5, "classical_barrier_to_nonradiative_capture_eV": 0.13, "emission_peak_if_radiative_eV": 0.85, "emission_width_at_300_K_eV": 0.78}}}, "DD-RSH-CAM": {"method": {"name": "DD-RSH-CAM supercell at one k-point, with the atoms relaxed from where r²SCAN left them after a search in PBEsol, and corrected for its size, with r²SCAN's changes of energy in a larger supercell of 160 atoms", "program": "Our DFT code, after the semilocal runs in VASP 6.6.1, with our own scripts for the search, the relaxations and the size correction", "known_error": "As it's run here, against 42 measured levels of 3d metals on a site (19 in Si or Ge), this method was 0.23 eV off on average, or 19% of the gap (89% at worst), where guessing mid-gap is 24% off. Any that it didn't find in the gap (7) count as at its edge. That missed our pass mark, since it often mistook the change from one guest to another. It gave no value for 3 more. As it's run here, 27 levels of 3d metals were 0.44 eV from measured ones on average, or 51% of their mean depth. We count that as a miss. Any that it didn't find in the gap (7) count as at its edge. It gave no value for 3 more, which may be the harder ones. The tests of the method as it's run here weren't blind: the calculation, and our rules for which values count, were refined after results on those cases had been seen, though nothing was fitted to them."}, "values": {"host_band_gap_eV": 5.73, "stable_charges": [3, 2, 1, 0], "transition_levels": [{"charges": "+3/+2", "above_valence_band_eV": 0.01, "below_conduction_band_eV": 5.72}, {"charges": "+2/+1", "above_valence_band_eV": 0.88, "below_conduction_band_eV": 4.85}, {"charges": "+1/0", "above_valence_band_eV": 2.39, "below_conduction_band_eV": 3.34}], "capture_of_a_carrier": {"charge_before": 1, "captures": "electron", "zero_phonon_line_eV": 3.34, "relaxation_energy_eV": 1.59, "mean_phonon_energy_meV": 78, "huang_rhys_factor": 20.5, "classical_barrier_to_nonradiative_capture_eV": 0.48, "emission_peak_if_radiative_eV": 1.75, "emission_width_at_300_K_eV": 0.87}}}}, "agreement": "The functionals r²SCAN, HSE06 and DD-RSH-CAM agree that this defect can turn positive (a donor level), but not on its charges: in r²SCAN and DD-RSH-CAM it is stable at a charge of +3, +2, +1 and 0; in HSE06 at +2, +1 and 0. A level counts here however deep it is, and needn't dope the crystal. Of the levels that can be compared, (+2/+1) differs most: r²SCAN, HSE06 and DD-RSH-CAM put it 26%, 15% and 15% of the way up their gaps, and differ by 11% of the gap. These results aren't independent: the hybrids start from r²SCAN's structures and spins, or from each other's, and try no other charge, and r²SCAN takes HSE06's band edges.", "formation_energy_from_the_elements_in_mid_gap": {"about": "The guest comes from its element at 0 K, and any atom that it replaces returns to its own, so no compound limits their chemical potentials. The Fermi level is in the middle of HSE06's gap, and each method has its own lowest charge there. The elements have r²SCAN's structures and magnetic orders in each method, but for weak moments and moves worth under 0.05 eV, and any change that r²SCAN found in a larger supercell is added in each. Unless it's noted otherwise, the r²SCAN and rev-vdW-DF2 values are VASP's, shifted by our DFT code's difference from it on single points in r²SCAN. The HSE06 value comes from the same code and supercells as its levels, with no dispersion forces. The rev-vdW-DF2 value comes from single points in VASP on r²SCAN's structures and spins, at each charge within 0.5 eV of the lowest in r²SCAN. HSE06's and rev-vdW-DF2's formation energies haven't been checked against measurements. The charge in mid-gap is +1 in r²SCAN, 0 in HSE06, +1 in rev-vdW-DF2. HSE06's value rests on elemental Mn, and a hybrid is poorly suited to a magnetic metal.", "r²SCAN": {"program": "VASP, shifted towards our DFT code", "charge": 1, "energy_eV": 1.83}, "HSE06": {"program": "our DFT code", "charge": 0, "energy_eV": 1.2, "by_charge_with_fermi_level_at_valence_band_top_eV": {"+2": -1.05, "+1": -0.47, "0": 1.2}}, "rev-vdW-DF2": {"program": "VASP, shifted towards our DFT code", "charge": 1, "energy_eV": 2.32}, "agreement": {"on_the_sign": "they agree", "spread_eV": 1.12, "spread_as_percent_of_the_mean_size": 63}}, "explaining_quantities": {"about": "These are for the first supercell, and the charges that came out stable, except those whose energy is only an estimate. Each functional relaxes from the last one's structure, and stops once it's predicted to gain under 8 meV more (16 in r²SCAN, after its first step), so distances may be a few hundredths of an Å off its own minimum, or still the last one's. One k-point can split bonds that should be equal, by as much as 6% for a soft centre in a narrow gap, and so a splitting of that size doesn't show a real distortion. A guest's move off its site may be false too. Orbitals are Kohn–Sham ones at the supercell's one k-point, which misses the band edges, and count from that functional's own valence-band top with no correction for the cell's charge, so they aren't transition levels. The nearest atoms needn't all be bonded.", "host_band_edges_on_r²SCAN's_structure_with_the_mean_potentials_aligned": {"r²SCAN": {"valence_band_top_eV": 0.0, "conduction_band_bottom_eV": 2.66}, "HSE06": {"valence_band_top_eV": -0.92, "conduction_band_bottom_eV": 2.95}}, "host_static_permittivity_in_r²SCAN_principal_values": [6.5, 6.9, 7.7], "r²SCAN": {"moments_and_shares": "within VASP's atomic spheres", "nearest_atoms_of_the_replaced_atom_Å": {"O": [1.96, 1.96, 1.97, 1.97]}, "by_charge": {"+3": {"nearest_atoms_Å": {"O": [1.72, 1.73, 1.73, 1.73]}, "guest_off_its_site_Å": 0.01, "largest_move_of_a_host_atom_Å": 0.24, "the_cell's_moment_μB": 2, "moment_on_the_guest_μB": 1.8, "highest_filled_orbital": {"eV": -0.25, "percent_on_the_guest": 1}, "lowest_empty_orbital": {"eV": 0.91, "percent_on_the_guest": 61}}, "+2": {"nearest_atoms_Å": {"O": [1.79, 1.8, 1.83, 1.84]}, "guest_off_its_site_Å": 0.05, "largest_move_of_a_host_atom_Å": 0.22, "the_cell's_moment_μB": 3, "moment_on_the_guest_μB": 2.74, "highest_filled_orbital": {"eV": 0.18, "percent_on_the_guest": 44}, "lowest_empty_orbital": {"eV": 1.07, "percent_on_the_guest": 62}}, "+1": {"nearest_atoms_Å": {"O": [1.89, 1.9, 1.9, 1.97]}, "guest_off_its_site_Å": 0.06, "largest_move_of_a_host_atom_Å": 0.13, "the_cell's_moment_μB": 4, "moment_on_the_guest_μB": 3.65, "highest_filled_orbital": {"eV": 0.66, "percent_on_the_guest": 57}, "lowest_empty_orbital": {"eV": 1.31, "percent_on_the_guest": 64}}, "0": {"nearest_atoms_Å": {"O": [2.04, 2.04, 2.05, 2.06]}, "guest_off_its_site_Å": 0.01, "largest_move_of_a_host_atom_Å": 0.09, "the_cell's_moment_μB": 5, "moment_on_the_guest_μB": 4.43, "highest_filled_orbital": {"eV": 1.36, "percent_on_the_guest": 69}, "lowest_empty_orbital": {"eV": 3.47, "percent_on_the_guest": 2}}}}, "HSE06": {"moments_and_shares": "Hirshfeld's and Voronoi's, in our DFT code", "nearest_atoms_of_the_replaced_atom_Å": {"O": [1.96, 1.96, 1.97, 1.98]}, "by_charge": {"+2": {"nearest_atoms_Å": {"O": [1.76, 1.76, 1.81, 1.82]}, "guest_off_its_site_Å": 0.05, "largest_move_of_a_host_atom_Å": 0.25, "the_cell's_moment_μB": 3, "moment_on_the_guest_μB": 2.73, "highest_filled_orbital": {"eV": -0.01, "percent_on_the_guest": 20}, "lowest_empty_orbital": {"eV": 2.58, "percent_on_the_guest": 55}}, "+1": {"nearest_atoms_Å": {"O": [1.87, 1.88, 1.88, 1.97]}, "guest_off_its_site_Å": 0.07, "largest_move_of_a_host_atom_Å": 0.15, "the_cell's_moment_μB": 4, "moment_on_the_guest_μB": 3.62, "highest_filled_orbital": {"eV": 0.34, "percent_on_the_guest": 36}, "lowest_empty_orbital": {"eV": 2.95, "percent_on_the_guest": 62}}, "0": {"nearest_atoms_Å": {"O": [2.03, 2.03, 2.04, 2.05]}, "guest_off_its_site_Å": 0.01, "largest_move_of_a_host_atom_Å": 0.08, "the_cell's_moment_μB": 5, "moment_on_the_guest_μB": 4.52, "highest_filled_orbital": {"eV": 1.17, "percent_on_the_guest": 54}, "lowest_empty_orbital": {"eV": 4.7, "percent_on_the_guest": 2}}}}, "DD-RSH-CAM": {"moments_and_shares": "Hirshfeld's and Voronoi's, in our DFT code", "nearest_atoms_of_the_replaced_atom_Å": {"O": [1.96, 1.96, 1.96, 1.97]}, "by_charge": {"+3": {"nearest_atoms_Å": {"O": [1.68, 1.69, 1.69, 1.69]}, "guest_off_its_site_Å": 0.03, "largest_move_of_a_host_atom_Å": 0.28, "the_cell's_moment_μB": 2, "moment_on_the_guest_μB": 2.36, "highest_filled_orbital": {"eV": -0.3, "percent_on_the_guest": 0}, "lowest_empty_orbital": {"eV": 4.12, "percent_on_the_guest": 47}}, "+2": {"nearest_atoms_Å": {"O": [1.76, 1.76, 1.8, 1.82]}, "guest_off_its_site_Å": 0.07, "largest_move_of_a_host_atom_Å": 0.26, "the_cell's_moment_μB": 3, "moment_on_the_guest_μB": 3.04, "highest_filled_orbital": {"eV": -0.21, "percent_on_the_guest": 1}, "lowest_empty_orbital": {"eV": 4.32, "percent_on_the_guest": 50}}, "+1": {"nearest_atoms_Å": {"O": [1.85, 1.88, 1.88, 1.97]}, "guest_off_its_site_Å": 0.06, "largest_move_of_a_host_atom_Å": 0.15, "the_cell's_moment_μB": 4, "moment_on_the_guest_μB": 3.71, "highest_filled_orbital": {"eV": -0.1, "percent_on_the_guest": 4}, "lowest_empty_orbital": {"eV": 5.35, "percent_on_the_guest": 65}}, "0": {"nearest_atoms_Å": {"O": [2.04, 2.04, 2.05, 2.07]}, "guest_off_its_site_Å": 0.0, "largest_move_of_a_host_atom_Å": 0.09, "the_cell's_moment_μB": 5, "moment_on_the_guest_μB": 4.63, "highest_filled_orbital": {"eV": 0.6, "percent_on_the_guest": 34}, "lowest_empty_orbital": {"eV": 6.59, "percent_on_the_guest": 2}}}}}, "structure": {"host": {"relaxed_in": "r²SCAN", "relaxed_by": "our DFT code", "cell": {"a": 3.265, "b": 5.614, "c": 5.153}, "sites": [["Mg", "2a", 0, 0.1706, 0], ["Zn", "2b", 0.5, 0.333, 0.5002], ["O", "2a", 0, 0.1638, 0.6163], ["O", "2b", 0.5, 0.3324, 0.1146]], "starting_structure": "an ordered model of a disordered alloy, made by putting other elements into a structure from the Materials Project or the Crystallography Open Database and relaxing it with the learned potential PET-OMat"}, "defect_in_r²SCAN": {"supercell_vectors_Å": [[-6.529, 5.614, 5.153], [-6.529, 5.614, -5.153], [-6.529, -5.614, 5.153]], "the_16_nearest_atoms_from_the_guest_by_charge_Å": {"+3": [["O", 0.0, -1.64, 0.54], ["O", 0.0, -0.03, -1.72], ["O", -1.43, 0.81, 0.53], ["O", 1.43, 0.8, 0.53], ["O", 0.0, -0.03, 3.18], ["Mg", 0.0, -1.98, -2.58], ["Mg", 0.0, -1.9, 2.65], ["Zn", 1.76, 0.99, -2.62], ["Mg", -3.31, -0.02, 0.0], ["Mg", 3.31, -0.02, 0.0], ["Zn", -1.76, 0.99, -2.62], ["Zn", -1.63, 0.92, 2.73], ["Zn", 1.64, 0.92, 2.73], ["Zn", 1.61, 2.91, -0.02], ["Zn", -1.61, 2.91, -0.02], ["Zn", -1.78, -2.88, -0.03]], "+2": [["O", 0.01, -0.05, -1.79], ["O", -0.05, -1.73, 0.51], ["O", -1.59, 0.75, 0.5], ["O", 1.59, 0.8, 0.47], ["O", 0.0, -0.06, 3.11], ["Zn", 1.65, 0.87, 2.59], ["Zn", -1.65, 0.87, 2.61], ["Mg", -0.01, -1.94, 2.56], ["Zn", -1.64, 2.78, -0.05], ["Zn", 1.62, 2.81, -0.05], ["Zn", 1.71, 0.91, -2.63], ["Mg", -0.01, -1.97, -2.61], ["Zn", -1.72, 0.91, -2.64], ["Mg", 3.32, -0.07, -0.06], ["Mg", -3.33, -0.08, -0.06], ["Zn", 1.7, -2.89, -0.06]], "+1": [["O", 1.65, 0.78, 0.51], ["O", -1.65, 0.78, 0.51], ["O", 0.0, -0.01, -1.9], ["O", 0.0, -1.88, 0.61], ["O", 0.0, -0.09, 3.13], ["Zn", 1.65, 0.84, 2.58], ["Zn", -1.65, 0.84, 2.58], ["Zn", 1.64, 2.74, -0.04], ["Zn", -1.64, 2.74, -0.04], ["Mg", 0.0, -1.95, -2.58], ["Zn", 1.69, 0.88, -2.62], ["Zn", -1.69, 0.88, -2.62], ["Mg", 0.0, -1.98, 2.59], ["Mg", 3.32, -0.1, -0.04], ["Mg", -3.32, -0.1, -0.04], ["Zn", 1.64, -2.89, -0.01]], "0": [["O", 1.7, 0.95, 0.62], ["O", -1.7, 0.95, 0.62], ["O", 0.0, -1.95, 0.64], ["O", 0.0, -0.04, -2.06], ["Zn", -1.65, 0.92, -2.58], ["Zn", 1.65, 0.92, -2.58], ["O", 0.0, -0.04, 3.2], ["Zn", 1.63, 0.91, 2.6], ["Zn", -1.63, 0.91, 2.6], ["Mg", 0.0, -1.93, -2.58], ["Mg", 0.0, -1.92, 2.61], ["Zn", 1.64, 2.81, 0.01], ["Zn", -1.64, 2.81, 0.0], ["Zn", -1.65, -2.83, 0.01], ["Zn", 1.65, -2.84, 0.01], ["Mg", -3.28, 0.0, 0.01]]}}}, "notes": {"on all the methods": ["Charges from +3 to −1 were calculated, in a supercell of 64 atoms whose images lie 10.0 Å apart. There, at one mean-value k-point, away from Γ, VASP relaxed 56 defect structures with PBEsol, and then, with r²SCAN, the best at each charge that the defect held. A relaxation stops, often at its first step in the second functional, once it is predicted to gain under 4 meV more in the first or 8 meV in the second (16 after its first step), and that gain is counted. One that runs out of steps may have up to 50 meV left. The size correction (after Kumagai and Oba) uses a static permittivity of 6.5 to 7.7 by axis. Of the structures in PBEsol, 24 began from random distortions, at charges of +3, +2, +1 and 0. Where PBEsol left other forms near the best there, the lowest few were relaxed in r²SCAN too. That stage found no clearly lower state that is counted.", "Only the nearest neighbours are listed, so longer bonds may be left out.", "Every value leaves out spin–orbit coupling, which in r²SCAN hardly changes the host's gap.", "The host was relaxed with its symmetry kept. On a coarser k-mesh that both codes took, VASP's gap with the supercell's PAW files differs from our DFT code's in HSE06 by −0.040 eV (−1.0%), and in DD-RSH-CAM by −0.059 eV (−1.0%). The conduction-band bottom is set by our DFT code's gap, so depths below it from VASP's cells would change by as much against VASP's own.", "DD-RSH-CAM's share of exact exchange comes from the electronic permittivity in r²SCAN, and wasn't made self-consistent. Fitted to the screening in the random-phase approximation on r²SCAN's bands, its inverse range is 1.39 Å⁻¹.", "The search can still miss a lower structure. In 91 settled defects of a random sample, twelve further random starting structures at each charge that they held lowered the least energy at some Fermi level by over 0.1 eV in 11, in r²SCAN's first supercell. The median of those falls was 0.4 eV (17% of the gap), and the largest 1.9 eV. Counting unstable charges too, 27 of 424 states fell by over 0.1 eV. This record's values include no such further random structures.", "To scale any error here, 0.1 eV is 2.6% of this crystal's gap in HSE06. The tests and other runs of ours that the methods' notes cite mostly used earlier builds of the programs."], "on r²SCAN": ["Its formation energy is below zero at every Fermi level, so either the crystal takes up this defect in bulk, or a competing phase that would limit it isn't listed.", "Aligned by the mean electrostatic potential, HSE06's valence-band top lies 0.92 eV below r²SCAN's, and its conduction-band bottom 0.29 eV above r²SCAN's, whose gap is 2.66 eV with the supercell's settings. Unless it is said below, a deep level stays put while those edges move, so its depth changes by that edge's shift.", "With r²SCAN, VASP also relaxed the states that are stable or nearly so in a larger supercell, of 160 atoms whose images lie 13.1 Å apart, and corrected them likewise. That changed their energies by −0.15 eV at +3, −0.07 eV at +2, −0.02 eV at +1 and 0.00 eV at 0. The results include those changes, while the structures and the relaxation that follows a capture are the first cell's. Any other charge takes the change of the nearest one that was repeated. Counting from the valence-band top, the first cell alone gave (+3/+2) at 0.18 eV; (+2/+1) at 0.97 eV; (+1/0) at 1.94 eV.", "At a charge of +3, with two unpaired electrons and 92% of the atoms' spin on one Mn, it has 4 O at 1.73 Å, where Mg had 4 O at 1.97 Å. At a charge of +2, with three unpaired electrons and 94% of the atoms' spin on one Mn, it has 4 O at 1.79 to 1.84 Å, where Mg had 4 O at 1.97 Å. At a charge of +1, with four unpaired electrons and 95% of the atoms' spin on one Mn, it has 4 O at 1.89 to 1.97 Å, where Mg had 4 O at 1.97 Å. At a charge of 0, with five unpaired electrons and 95% of the atoms' spin on one Mn, it has 4 O at 2.05 Å, where Mg had 4 O at 1.97 Å.", "These energies put the crystal 51 meV per atom above its competing phases of other formulas, so it is taken as level with them, which narrows the chemical potentials' range or fixes them.", "At a charge of 0 the defect can capture a hole from the valence-band top, which frees 1.96 eV. The atoms then move, by 1.7 amu^½ Å in mass-weighted distance. Any error in HSE06's gap passes into these energies. With the atoms held, the captured hole's level lies near its band as the supercell's own run has that, which needn't be at the edge from which these energies count. So it may be mixed with that band's states, which would weaken the forces, and the relaxation energy, the phonons' energy, the Huang–Rhys factor, the barrier and any emission aren't settled. This isn't the light of a transition within Mn's own d or f shells, which wasn't calculated. In our tests of an earlier version of this method in GaN, emission peaks were 0.15 to 0.9 eV too low, or 4 to 26% of its gap.", "Where Mn has a partly filled d or f shell, its levels are less sure, since r²SCAN misplaces such a shell. That near the valence-band top, and at so high a charge, (+3/+2) may not lie in the gap at all, given the error of the correction for the cell's size.", "No formation energy is given at a charge of −1, where the spin that lay lowest in PBEsol had some of its charge in a band, so that the one that was kept may be an excited state.", "O₂ is taken as no richer than at 1000 K and 1 bar, and all else is at 0 K. With the Fermi level less than 2.09 eV above the valence-band top its energy is below zero, so it would form until it had pushed the Fermi level back. No growth is in equilibrium with so unstable a crystal. ", "The size correction reaches 2.8 eV in the first supercell, so the energy at a charge of +3 is less sure. The level (+3/+2) lies inside r²SCAN's own valence band, and would leave the gap if it moved with that edge to HSE06's. HSE06 often makes so wide a gap too narrow, by a few tenths of an eV or, in the widest, by over 2 eV, so levels may lie further from one edge or both than is given, and one just inside the true gap may be missed. The edges' error also passes into the formation energies of charged states, and of those with a shallow or localised carrier.", "The chemical potentials rest on energies at 0 K in r²SCAN, by our DFT code, of the elements, the host and any competing phases, each relaxed within its symmetry and searched for lower magnetic states in small cells. Those phases were picked from lists of known and predicted crystals by earlier calculations and learned potentials' estimates, so one may have been missed. Unmeasured cells that seem to be only the host with a little of the guest weren't counted.", "The formation energy depends only on the difference between the two chemical potentials, and other pairs may give the same."], "on HSE06": ["Our DFT code then relaxed the perfect cell and six of the defect's structures in HSE06, on the same lattice. The perfect cell's atoms moved by up to 0.01 Å, which gained 0.01 eV, and the defect's structures were given the same moves beforehand. The valence-band top and the gap of 3.87 eV are HSE06's by our DFT code for the crystal's own cell, whose atoms were relaxed likewise, but on a k-mesh and with its symmetry kept. That hardly changed the gap.", "At each structure's end our DFT code searched for a lower electronic state, with the net spin free. The atoms were held in that search, so it can miss a state that is lower only once they have moved. At a charge of −1 it found a state 3.32 eV lower, with a net moment of 4.0 μB, which isn't counted, since a carrier is in a band or a wide orbital there, which gains too much by exchange with itself in so small a cell.", "With r²SCAN, VASP also relaxed the states that are stable or nearly so in a larger supercell, of 160 atoms whose images lie 13.1 Å apart, and corrected them likewise. That changed their energies by −0.15 eV at +3, −0.07 eV at +2, −0.02 eV at +1 and 0.00 eV at 0. HSE06 wasn't run in that cell, and its energies at those charges are given the same changes. Any other charge takes the change of the nearest one that was repeated.", "As the Fermi level rises through the gap, the defect's charge goes from +2 to +1, then 0. (+2/+1) lies 0.58 eV above the valence-band top and 3.28 eV below the conduction-band bottom. (+1/0) lies 1.67 eV above the valence-band top and 2.20 eV below the conduction-band bottom. No negative state was found to be stable in the gap.", "Counting from the valence-band top, the study from r²SCAN's energies, in the same gap, has (+3/+2) at 0.26 eV; (+2/+1) at 1.02 eV; (+1/0) at 1.96 eV.", "At a charge of +2, with three unpaired electrons and 90% of the atoms' spin on one Mn, it has 4 O at 1.76 to 1.82 Å, where Mg had 4 O at 1.97 Å. At a charge of +1, with four unpaired electrons and 90% of the atoms' spin on one Mn, it has 4 O at 1.87 to 1.97 Å, where Mg had 4 O at 1.97 Å. At a charge of 0, with five unpaired electrons and 90% of the atoms' spin on one Mn, it has 4 O at 2.03 to 2.05 Å, where Mg had 4 O at 1.97 Å.", "The defect's own relaxation in HSE06 gained 0.09 eV at +3, 0.05 eV at +2, 0.03 eV at +1, 0.01 eV at 0 and 0.03 eV at −1.", "At a charge of +1 the defect can capture an electron from the conduction-band bottom, which frees 2.20 eV. The atoms then move, by 1.8 amu^½ Å in mass-weighted distance, and give 1.35 eV to phonons, so the emission peaks at 0.85 eV. Of that relaxation, 0.34 eV is the correction for the cell's size, mostly for the ions' polarisation beyond it. The motion and its forces are only those within the cell. By the forces that set off that motion, the phonons' mean energy is 73 meV, and so the Huang–Rhys factor is 19. That makes the band 0.74 eV wide at half its height in the cold, and 0.78 eV at 300 K. The two states' parabolas cross 0.13 eV up, which is the classical barrier to capture without light. Any error in HSE06's gap passes into these energies. Stiff modes rule the phonons' mean energy, so the Huang–Rhys factor is a lower bound. This isn't the light of a transition within Mn's own d or f shells, which wasn't calculated. This hybrid's light, as it's calculated here, wasn't checked against measurement.", "Where Mn has a partly filled d or f shell, its levels are less sure, since its starting structures and spins come from semilocal functionals, and a hybrid too can misplace such a shell.", "HSE06 often makes so wide a gap too narrow, by a few tenths of an eV or, in the widest, by over 2 eV, so levels may lie further from one edge or both than is given, and one just inside the true gap may be missed."], "on DD-RSH-CAM": ["Our DFT code then relaxed the perfect cell and six of the defect's structures in DD-RSH-CAM, on the same lattice. The perfect cell's atoms moved by up to 0.01 Å, which gained 0.01 eV, and the defect's structures were given the same moves beforehand. The valence-band top and the gap of 5.73 eV are DD-RSH-CAM's by our DFT code for the crystal's own cell, whose atoms were relaxed likewise, but on a k-mesh and with its symmetry kept. That widened the gap by 0.01 eV. DD-RSH-CAM's share of exact exchange falls from 100% at short range to 30% at long range, which is the inverse of the crystal's electronic permittivity, and is half way between at 0.3 Å.", "At each structure's end our DFT code searched for a lower electronic state, with the net spin free. The atoms were held in that search, so it can miss a state that is lower only once they have moved. For the states that count it found none more than 0.03 eV lower.", "With r²SCAN, VASP also relaxed the states that are stable or nearly so in a larger supercell, of 160 atoms whose images lie 13.1 Å apart, and corrected them likewise. That changed their energies by −0.15 eV at +3, −0.07 eV at +2, −0.02 eV at +1 and 0.00 eV at 0. DD-RSH-CAM wasn't run in that cell, and its energies at those charges are given the same changes. Any other charge takes the change of the nearest one that was repeated.", "As the Fermi level rises through the gap, the defect's charge goes from +3 to +2, then +1, then 0. (+3/+2) lies 0.01 eV above the valence-band top and 5.72 eV below the conduction-band bottom. (+2/+1) lies 0.88 eV above the valence-band top and 4.85 eV below the conduction-band bottom. (+1/0) lies 2.39 eV above the valence-band top and 3.34 eV below the conduction-band bottom. No negative state was found to be stable in the gap.", "Counting from the valence-band top, the study from r²SCAN's energies, in HSE06's gap of 3.9 eV, has (+3/+2) at 0.26 eV; (+2/+1) at 1.02 eV; (+1/0) at 1.96 eV. That puts (+3/+2) 3.61 eV, (+2/+1) 2.85 eV and (+1/0) 1.91 eV below HSE06's conduction-band bottom.", "At a charge of +3, with two unpaired electrons and 85% of the atoms' spin on one Mn, it has 4 O at 1.69 Å, where Mg had 4 O at 1.97 Å. At a charge of +2, with three unpaired electrons and 92% of the atoms' spin on one Mn, it has 4 O at 1.76 to 1.82 Å, where Mg had 4 O at 1.97 Å. At a charge of +1, with four unpaired electrons and 93% of the atoms' spin on one Mn, it has 4 O at 1.85 to 1.97 Å, where Mg had 4 O at 1.97 Å. At a charge of 0, with five unpaired electrons and 93% of the atoms' spin on one Mn, it has 4 O at 2.05 Å, where Mg had 4 O at 1.97 Å.", "In DD-RSH-CAM some of the charge is in a band at a charge of −1, so that state is left out.", "The defect's own relaxation in DD-RSH-CAM gained 0.10 eV at +3, 0.07 eV at +2, 0.04 eV at +1 and 0.01 eV at 0.", "At a charge of +1 the defect can capture an electron from the conduction-band bottom, which frees 3.34 eV. The atoms then move, by 1.8 amu^½ Å in mass-weighted distance, and give 1.59 eV to phonons, so the emission peaks at 1.75 eV. Of that relaxation, 0.35 eV is the correction for the cell's size, mostly for the ions' polarisation beyond it. The motion and its forces are only those within the cell. By the forces that set off that motion, the phonons' mean energy is 78 meV, and so the Huang–Rhys factor is 20. That makes the band 0.83 eV wide at half its height in the cold, and 0.87 eV at 300 K. The two states' parabolas cross 0.48 eV up, which is the classical barrier to capture without light. Any error in DD-RSH-CAM's gap passes into these energies. Stiff modes rule the phonons' mean energy, so the Huang–Rhys factor is a lower bound. This isn't the light of a transition within Mn's own d or f shells, which wasn't calculated. This hybrid's light, as it's calculated here, wasn't checked against measurement.", "Where Mn has a partly filled d or f shell, its levels are less sure, since its starting structures and spins come from semilocal functionals, and a hybrid too can misplace such a shell. That near the valence-band top, and at so high a charge, (+3/+2) may not lie in the gap at all, given the error of the correction for the cell's size.", "In our tests on oxides of Zn, Cd or main-group metals, DD-RSH-CAM's gap was usually wider than the measured one, in nine of them by 0.7 eV on average. So this gap may be too wide, and levels may lie nearer one edge or both than is given."]}, "run_times": ["HSE06 single point, with a search for lower states, in our DFT code, 2 runs (64 atoms): 159 to 202 s each on 8 vCPUs (AMD EPYC).", "HSE06 relaxation, with a search for lower states, in our DFT code, 7 runs (64 atoms): 133 to 2,309 s each on 8 vCPUs (AMD EPYC, Intel Xeon).", "HSE06 band edges of the host in our DFT code (8 atoms): 12 s on 16 vCPUs (AMD EPYC).", "HSE06 relaxation of the host's own cell in our DFT code (8 atoms): 16 s on 8 vCPUs (AMD EPYC).", "HSE06 band edges of the host in our DFT code (8 atoms): 24 s on 8 vCPUs (AMD EPYC).", "DD-RSH-CAM single point, with a search for lower states, in our DFT code, 2 runs (64 atoms): 240 to 280 s each on 8 vCPUs (AMD EPYC).", "DD-RSH-CAM relaxation, with a search for lower states, in our DFT code, 7 runs (64 atoms): 191 to 1,655 s each on 8 vCPUs (AMD EPYC, Intel Xeon).", "DD-RSH-CAM band edges of the host in our DFT code (8 atoms): 14 s on 16 vCPUs (AMD EPYC).", "DD-RSH-CAM relaxation of the host's own cell in our DFT code (8 atoms): 81 s on 8 vCPUs (Intel Xeon).", "DD-RSH-CAM band edges of the host in our DFT code (8 atoms): 54 s on 8 vCPUs (Intel Xeon).", "HSE06 single point of a reference in our DFT code, 2 runs (2 to 29 atoms): 24 to 1,838 s each on 8 vCPUs (AMD EPYC).", "r²SCAN single point, with a search for lower states, in our DFT code, 5 runs (64 atoms): 29 to 102 s each on 8 vCPUs (AMD EPYC, Intel Xeon).", "r²SCAN single point of a reference in our DFT code, 2 runs (2 to 29 atoms): 4 to 104 s each on 8 vCPUs (AMD EPYC)."]}